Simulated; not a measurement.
{"step": "Al(N(CH3)2)(Me-amd)* → Al(N(CH3)2)* + Me-amd*", "abbreviations": {"Me-amd": "N,N'-dimethylacetamidinate, C4H9N2"}, "face": "θ-CuAl₂(001)", "about": "Part of a network of reactions for the thermal atomic layer deposition of CuAl2 on itself. The slab was cut from the crystal at rev-vdW-DF2's lattice (a = 6.044, c = 4.870 Å), and is 7.1 Å thick, with its lowest 55% of atoms held and Al outermost. In rev-vdW-DF2 it had the lowest surface energy of 29 endings of 9 low-index faces that aren't polar, each in its smallest cell, at chemical potentials midway between those of the film's equilibria with its two neighbouring solids. In rev-vdW-DF2's tests of this slab with Cl, CO and an adatom, a finer k-mesh than the energies' moved an energy of adsorption by up to 0.07 eV (5.8%), a wider cell (where the site was the same) by 0.02 eV (1.8%), and more held layers by 0.10 eV (8.0%), where the percentages are of those energies' mean size. The film is taken to be this form of the crystal, though it may grow in another, or be amorphous.", "method": "Plane-wave PAW DFT in our DFT code. rev-vdW-DF2 made the structures and vibrations, from starts that learned potentials proposed, and r²SCAN+rVV10, optB88-vdW and RPBE are single points on those structures. optB88-vdW is close kin to rev-vdW-DF2, so their agreement shows little, and RPBE has no dispersion, so it binds large fragments too weakly. A star marks what is adsorbed. Each fragment is alone in its cell on a clean face, where a film that grows is crowded and rough. Energies are electronic, with no zero-point energy unless they say so. The slab is Al80Cu30, with its lowest 60 atoms held, in a cell of 1.83 nm² by 25 Å, with a dipole correction. Its k-mesh is 2×2 shifted for structures and 3×3 for energies, which are extrapolated from a Gaussian smearing of 0.2 eV. Each energy had a search for lower electronic states. rev-vdW-DF2's also tested for a magnet, and the other methods have spin only where it found one. Wavenumbers are with the slab held still, so by the reduced mass the stretch of a bond to one of its atoms is too low, by up to about half where that atom is much the lighter. Reactants and products are each at their lowest found, and apart, from runs that aren't among those timed here. Atoms count as bonded within 1.22 times the sum of their covalent radii plus 0.1 Å, and hollows of different stacking aren't told apart.", "search": "The learned potential PET-MAD began 32 scans, and refined the lowest, which it also tried at 24 other places. Another learned potential climbed from 32 copies of the lowest tops. DFT tried 2 of the lowest paths, and a lower one may exist. Moves between sites and conformers are taken to be faster than the step. One calculator jumped between all these structures, which is the likely cause of any warning on its trajectory's energy.", "known_errors": ["Against 15 barriers of small molecules on Ru, Rh, Ir and NiAl, derived from measurements (three are those of functionals that match molecular beams, one of them RPBE), the mean absolute error was 0.41 eV (46% of the mean size) in rev-vdW-DF2, 0.50 (55%) in r²SCAN+rVV10, 0.35 (39%) in optB88-vdW and 0.16 (18%) in RPBE. On average rev-vdW-DF2 put the 7 from the gas 0.56 eV (77%) too low, the 5 splittings on the surface 0.29 eV (31%) too low and the 3 recombinations 0.28 eV (22%) too high. In rev-vdW-DF2, 29 differences between them of over 0.2 eV (0.87 on average) were 58% off, and 86% had the right sign. So rev-vdW-DF2 missed our pass mark (0.2 eV and 25%, with differences under 50% off and 85% right in sign). RPBE met it. Trends between faces are barely tested. No measured case had a halogen, a precursor or a large ligand, or was on Mo or a silicide.", "In all 26 whole reactions that were checked against tabulated enthalpies (of metal halides, carbonyls and RuO₄), all four methods put the way from the gaseous precursor to the film too far uphill, by a mean 1.6 to 1.9 eV a molecule (47% to 57% of the mean size). Their spread doesn't show this error, and how it's shared among the steps is unknown.", "A random 162 steps were searched again on PET-MAD alone, about three times as hard and from another seed. In rev-vdW-DF2 its top was over 0.1 eV lower (about 14% of a typical barrier) in 24, and that much higher in 11. Only 10 of the lower ones were converged saddles that lead to the products, and those were at most 0.5 eV lower.", "As a test of the program alone, VASP made r²SCAN+rVV10 single points on the same structures for 1099 steps of smaller fragments without spin. Its barriers differed from our DFT code's by a mean 0.004 eV (0.6% of their mean size), and by at most 0.03."], "outcome": "The top is a saddle that was converged on DFT's forces, with a negative curvature along its mode. DFT relaxations from its two sides gave the structures before and after it. Those could stop at 0.05 eV/Å, so either may be a shelf and no true minimum.", "top_above_the_reactants_eV": {"rev-vdW-DF2": 0.67, "r²SCAN+rVV10": 0.89, "optB88-vdW": 0.73, "RPBE": 0.3, "range": "0.59 eV, 91% of their mean size (0.22 eV without RPBE)"}, "reaction_energy_eV": {"rev-vdW-DF2": -0.11, "r²SCAN+rVV10": 0.06, "optB88-vdW": -0.09, "RPBE": -0.67, "range": "0.73 eV, 314% of their mean size (0.17 eV without RPBE)", "signs": "differ"}, "rates": {"about": "By transition-state theory, at kT/h over the highest in free energy of the top and the two sides, with no tunnelling, diffusion or count of equivalent paths. Where two fragments meet, a constant is per site, and is to be multiplied by both coverages. The adsorbate's atoms vibrate harmonically on a rigid slab, with imaginary modes and those under 50 cm⁻¹ raised to that, which understates the entropy of what is loosely bound.", "°C": [200, 300, 400], "forward": {"rev-vdW-DF2_zero_point_change_to_the_top_eV": 0.02, "rev-vdW-DF2_prefactor_over_the_top_at_300_°C_per_s": "2.5e+13", "log10_rate_constant_per_s": {"rev-vdW-DF2": [5.9, 7.3, 8.2], "r²SCAN+rVV10": [3.7, 5.4, 6.6], "optB88-vdW": [5.3, 6.7, 7.8], "RPBE": [9.9, 10.5, 11.0], "range": [6.2, 5.1, 4.4], "range_without_RPBE": [2.2, 1.9, 1.6]}}, "backward": {"rev-vdW-DF2_zero_point_change_to_the_top_eV": -0.02, "rev-vdW-DF2_prefactor_over_the_top_at_300_°C_per_s": "1.1e+12", "log10_rate_constant_per_s": {"rev-vdW-DF2": [3.8, 5.3, 6.3], "r²SCAN+rVV10": [3.4, 4.9, 6.0], "optB88-vdW": [3.4, 4.9, 6.0], "RPBE": [1.9, 3.7, 4.9], "range": [1.9, 1.6, 1.4], "range_without_RPBE": [0.4, 0.4, 0.3]}}}, "in_rev-vdW-DF2": {"apart": {"Al(N(CH3)2)(Me-amd)*": "Al to 3 Al and 1 Cu; N to 1 Al; C to 1 Al; N to 2 Al", "Al(N(CH3)2)*": "Al to 4 Al and 1 Cu; N to 1 Al", "Me-amd*": "N to 1 Al (×2)"}, "along_the_path": {"before": {"eV_against_the_top_on_the_structures_mesh": -0.02, "parting_Al1–N15_Å": 2.06, "bonded": "Al to 4 Al and 1 Cu; N to 1 Al (×3)"}, "top": {"eV_against_the_top_on_the_structures_mesh": 0.0, "parting_Al1–N15_Å": 2.28, "bonded": "Al to 4 Al and 1 Cu; N to 1 Al (×3)"}, "after": {"eV_against_the_top_on_the_structures_mesh": -0.5, "parting_Al1–N15_Å": 3.71, "bonded": "Al to 4 Al and 1 Cu; N to 1 Al (×3)"}}, "at_the_top": {"bonds_to_the_slab_Å": {"Al1–Cu(s)": [2.46], "Al1–Al(s)": [2.65, 2.72, 2.75, 2.76], "N6–Al(s)": [2.1], "N15–Al(s)": [2.09], "N21–Al(s)": [1.98]}, "own_bonds_Å": {"Al1–N6": 1.97, "C2–N6": 1.48, "N6–C7": 1.48, "Al1–N15": 2.28, "C11–N15": 1.49, "N15–C16": 1.39, "C16–C17": 1.51, "C16–N21": 1.32, "N21–C22": 1.48}, "bader_charge_e": -0.85, "bader_charges_e": {"Al1": 1.16, "C2": 0.29, "N6": -1.5, "C7": 0.29, "C11": 0.27, "N15": -1.42, "C16": 0.96, "C17": 0.01, "N21": -1.34, "C22": 0.29}, "work_function_eV": {"clean": 4.06, "with_it": 3.13}, "d_band_centre_of_the_bonded_atoms_when_clean_eV": -3.83, "largest_move_of_a_slab_atom_Å": 0.44, "wavenumbers_cm-1": "56i 68 87 89 101 112 134 141 180 184 196 205 219 226 240 241 268 278 285 315 335 371 404 441 500 506 552 596 795 881 931 994 1003 1011 1073 1073 1083 1087 1091 1104 1128 1138 1197 1280 1351 1370 1375 1397 1401 1409 1417 1418 1430 1432 1436 1440 1446 1452 1462 1503 2877 2891 2916 2919 2929 2940 2945 2988 2989 2989 2995 2997 2997 3007 3094", "structure_Å": "Al1 0.00 0.00 1.52; C2 -2.23 -1.15 3.04; H3 -1.77 -1.12 4.05; H4 -1.89 -2.06 2.53; H5 -3.32 -1.19 3.16; N6 -1.82 0.05 2.28; C7 -2.24 1.24 3.05; H8 -1.84 1.20 4.08; H9 -3.34 1.29 3.11; H10 -1.87 2.16 2.56; C11 2.48 0.75 3.10; H12 1.89 0.78 4.03; H13 2.26 1.67 2.54; H14 3.55 0.73 3.34; N15 2.12 -0.41 2.23; C16 2.39 -1.64 2.83; C17 2.38 -1.69 4.33; H18 3.19 -1.09 4.76; H19 2.47 -2.70 4.72; H20 1.43 -1.26 4.71; N21 2.55 -2.74 2.11; C22 2.66 -4.03 2.82; H23 3.58 -4.08 3.42; H24 2.71 -4.83 2.07; H25 1.79 -4.23 3.46; Cu(s) -0.08 0.08 -0.93; Al(s) 2.43 0.08 0.22; Al(s) -0.09 -2.29 0.06; Al(s) 0.11 2.35 0.31; Al(s) -2.47 0.00 0.28; Al(s) 2.56 -2.96 0.14"}}, "notes": ["Whatever has over nine atoms other than H is in a wider cell than the rest. Each energy is taken against its own cell's clean slab."], "run_times": ["a search for a fragment's poses with the learned potential PET-MAD (135 atoms): 1,021 s on 16 vCPUs (AMD EPYC).", "a search for a step's saddles with the learned potential PET-MAD (135 atoms): 1,624 s on 16 vCPUs (Intel Xeon).", "rev-vdW-DF2 search for a saddle and its ends in our DFT code, with the learned potential PET-MAD choosing the steps, 2 runs (135 atoms): 1,133 to 1,892 s each on 16 vCPUs (Intel Xeon).", "rev-vdW-DF2 relaxation of a slab in our DFT code (110 atoms): 31 s on 16 vCPUs (AMD EPYC).", "rev-vdW-DF2 single point on a slab in our DFT code, with a search for lower electronic states, 3 runs (110 to 135 atoms): 31 to 404 s each on 16 vCPUs (AMD EPYC).", "r²SCAN+rVV10 single point on a slab in our DFT code, with a search for lower electronic states, 2 runs (110 to 135 atoms): 165 to 197 s each on 16 vCPUs (AMD EPYC).", "optB88-vdW single point on a slab in our DFT code, with a search for lower electronic states, 2 runs (110 to 135 atoms): 66 to 124 s each on 16 vCPUs (AMD EPYC, Intel Xeon).", "RPBE single point on a slab in our DFT code, with a search for lower electronic states, 2 runs (110 to 135 atoms): 41 to 210 s each on 16 vCPUs (AMD EPYC, Intel Xeon).", "searches for saddles and their ends with a learned potential, and not DFT (135 atoms): 34 s on one shared H100.", "rev-vdW-DF2 force constants of an adsorbate by finite differences in our DFT code, 5 runs (135 atoms): 608 to 1,908 s each on 16 vCPUs (AMD EPYC, Intel Xeon)."]}